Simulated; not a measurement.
{"material": "amorphous Ge₅₆Ga₄₄ oxide", "family": "optical oxide films and glasses", "design": {"base": "Ge", "second": "Ga", "second_percent": 44, "third": null, "third_percent": 0, "fourth": null, "fourth_percent": 0}, "nominal_atomic_percent": {"Ga": 15.83, "Ge": 20.14, "O": 64.03}, "method": "One cell of this glass, which learned potentials quenched from the melt and DFT then relaxed. One cell's values scatter about the glass's. Springs kept the hot anions from pairing. So fast a quench leaves more disorder than a real glass has, and the composition may really crystallise or unmix. VASP then calculated the cells in r²SCAN+rVV10 at one k-point, without spin. A cell counts as relaxed if no force is over 0.15 eV/Å. A learned potential proposes how the ions follow a strain or a field, and directions in which it slides are pinned. That can leave one cell's modulus a fifth too high. The moduli are Voigt's averages, an upper bound. Neighbours are counted within 1.32 times the cation's usual distance to its three nearest anions, and their means are over the cations. The mean bond length averages each kind of bond's median. The formation energy is from the elements' crystals and molecules, whose runs had their own cutoff and k-meshes, with no correction. The electrons' responses are plain r²SCAN's. The spectrum is of independent electrons on a finer mesh, with the empty bands raised by HSE06's shift. Tauc's line is fitted where α is 30,000 to 200,000 per cm, and no gap is given where it ends well below the cells' lowest transitions. The index is at 633 nm, from ε∞ in a finite field, with that spectrum's dispersion.", "check_against_measurements": {"summary": "Against measurements on dense films and bulk glasses of oxides and oxynitrides, this method's mean error, and its root-mean-square error in a change, were: density 1% low and 5% (45 cases); Young's modulus 18% low and 21% (29 cases); index 1% high and 3% (34 cases); dielectric constant κ 3% low and 37% (76 cases); Tauc gap 13% low and 23% (31 cases, and 1 with no value). Over amorphous materials of all sorts, they were 1% high and 2% for 50 bond lengths, and 1% high and 13% for 53 coordination numbers. No formation energy or thermal conductivity was compared.", "properties": {"density": {"bar": "met", "least_change_taken_as_resolved": "12%"}, "Young's modulus": {"bar": "missed, with an error in a change of 21% (23% among films), against a bar of 11% and 64% for predicting no change", "least_change_taken_as_resolved": "26%"}, "refractive index": {"bar": "missed, with an error in a change of 4.1% among films, against a bar of 3.5% and 19% for predicting no change", "least_change_taken_as_resolved": "7%"}, "dielectric constant κ": {"bar": "missed, with an error in a change of 37% (45% among films), against a bar of 15% and 90% for predicting no change", "least_change_taken_as_resolved": "57%"}, "Tauc gap": {"bar": "missed, with an error in a change of 23%, against a bar of 9% and 39% for predicting no change", "least_change_taken_as_resolved": "26%"}, "mean bond length": {"bar": "missed, with an error in a change of 2.7% among films, against a bar of 2% and 22% for predicting no change", "least_change_taken_as_resolved": "4%"}, "mean coordination number": {"bar": "missed, with an error in a change of 13% (15% among films), against a bar of 10% and 69% for predicting no change", "least_change_taken_as_resolved": "17%"}}}, "atoms_in_the_cell": {"Ga": 16, "Ge": 20, "O": 64}, "density_g_per_cm3": 4.641, "youngs_modulus_gpa": 82.324, "mean_coordination": 4.444, "mean_bond_length_angstrom": 1.836, "formation_energy_ev_per_atom": -1.806, "static_dielectric_constant": 9.82, "refractive_index": 1.804, "bulk_modulus_gpa": 65.257, "shear_modulus_gpa": 31.915, "electronic_dielectric_constant": 3.172, "hse06_gap_between_levels_at_gamma_ev": 3.687, "failures": [], "structure_from_the_learned_potential": {"cubic_cell_side_angstrom": 10.91, "positions_angstrom": {"Ga": [[5.46, 10.506, 9.441], [8.81, 5.445, 8.672], [8.117, 6.268, 2.954], [7.949, 1.546, 9.813], [1.207, 0.349, 2.053], [3.354, 5.897, 2.197], [1.256, 4.044, 1.989], [6.018, 8.322, 4.291], [7.616, 3.635, 0.754], [9.71, 8.945, 1.215], [6.839, 4.285, 5.431], [7.189, 1.394, 4.286], [8.876, 0.761, 2.001], [9.553, 5.448, 5.4], [2.813, 7.372, 5.546], [5.196, 2.398, 10.501]], "Ge": [[0.749, 7.167, 9.123], [5.675, 5.668, 9.516], [9.575, 5.694, 0.581], [0.545, 7.236, 3.359], [3.721, 9.979, 3.63], [2.11, 9.92, 9.566], [9.413, 2.866, 7.063], [2.696, 1.826, 4.423], [0.209, 9.588, 7.176], [1.955, 1.92, 10.7], [10.552, 0.76, 4.973], [2.669, 4.643, 9.981], [4.759, 8.07, 7.74], [7.527, 7.554, 6.702], [6.387, 10.419, 1.536], [6.309, 1.891, 7.233], [8.685, 9.454, 9.033], [1.896, 4.353, 5.281], [5.097, 3.358, 2.869], [5.645, 7.448, 1.165]], "O": [[1.699, 3.223, 9.568], [1.822, 3.51, 3.667], [5.844, 0.559, 0.207], [8.484, 4.693, 2.035], [4.116, 8.394, 4.452], [9.104, 1.113, 3.991], [7.831, 8.082, 8.378], [1.346, 0.272, 10.604], [1.33, 7.963, 4.711], [8.496, 4.817, 10.454], [5.469, 9.897, 3.072], [5.351, 1.359, 8.591], [1.652, 5.907, 2.927], [6.472, 3.135, 4.001], [10.153, 6.452, 9.735], [3.144, 8.132, 7.142], [7.544, 10.703, 9.491], [8.878, 6.364, 6.875], [9.588, 10.213, 7.751], [3.994, 2.04, 3.199], [0.313, 7.858, 7.549], [1.485, 8.382, 10.122], [8.656, 3.681, 5.684], [6.133, 5.994, 0.306], [9.883, 6.484, 3.859], [8.892, 7.144, 1.353], [7.568, 5.779, 4.711], [10.597, 1.776, 6.393], [3.609, 1.877, 0.144], [2.704, 10.245, 2.266], [4.413, 4.351, 9.618], [6.995, 1.019, 2.521], [5.781, 7.17, 6.515], [3.965, 7.444, 1.571], [5.636, 9.538, 7.886], [9.769, 9.142, 10.314], [3.362, 0.208, 4.91], [6.956, 5.471, 8.395], [10.894, 10.045, 5.486], [6.839, 2.998, 9.989], [6.528, 7.326, 2.761], [4.715, 7.085, 9.199], [10.431, 10.726, 1.833], [9.881, 3.994, 8.238], [5.878, 3.497, 6.732], [6.569, 0.836, 5.86], [0.301, 4.768, 5.776], [3.064, 5.582, 5.565], [1.528, 10.405, 7.967], [8.089, 1.917, 7.879], [2.592, 2.801, 5.885], [2.764, 4.656, 0.869], [8.117, 9.93, 1.706], [6.03, 8.974, 0.448], [0.126, 4.871, 0.881], [1.046, 1.081, 3.903], [1.184, 2.192, 1.379], [5.809, 3.287, 1.286], [1.97, 5.897, 9.02], [3.772, 9.916, 9.82], [7.556, 8.584, 5.254], [0.313, 8.266, 2.025], [4.552, 4.96, 3.197], [8.721, 1.988, 0.567]]}}, "structure_relaxed_by_dft": {"cubic_cell_side_angstrom": 10.873, "positions_angstrom": {"Ga": [[5.454, 10.467, 9.429], [8.794, 5.427, 8.634], [8.095, 6.264, 2.939], [7.952, 1.562, 9.767], [1.219, 0.338, 2.021], [3.349, 5.89, 2.201], [1.253, 4.04, 2.003], [6.0, 8.264, 4.299], [7.585, 3.636, 0.748], [9.683, 8.93, 1.204], [6.784, 4.296, 5.435], [7.155, 1.4, 4.278], [8.843, 0.774, 2.003], [9.517, 5.422, 5.371], [2.801, 7.352, 5.555], [5.166, 2.387, 10.449]], "Ge": [[0.755, 7.143, 9.078], [5.671, 5.62, 9.462], [9.551, 5.687, 0.578], [0.551, 7.224, 3.346], [3.713, 9.931, 3.626], [2.091, 9.881, 9.532], [9.393, 2.85, 7.032], [2.698, 1.811, 4.421], [0.188, 9.548, 7.127], [1.93, 1.923, 10.665], [10.519, 0.754, 4.939], [2.661, 4.628, 9.942], [4.743, 8.06, 7.731], [7.51, 7.528, 6.687], [6.358, 10.396, 1.539], [6.262, 1.879, 7.213], [8.641, 9.415, 9.004], [1.905, 4.325, 5.296], [5.076, 3.346, 2.862], [5.63, 7.427, 1.134]], "O": [[1.677, 3.214, 9.518], [1.851, 3.488, 3.673], [5.797, 0.571, 0.214], [8.48, 4.684, 2.03], [4.096, 8.338, 4.442], [9.068, 1.135, 3.974], [7.789, 8.017, 8.39], [1.335, 0.262, 10.597], [1.329, 7.954, 4.702], [8.466, 4.812, 10.409], [5.465, 9.856, 3.083], [5.3, 1.355, 8.576], [1.652, 5.875, 2.948], [6.457, 3.145, 3.992], [10.12, 6.444, 9.696], [3.119, 8.136, 7.152], [7.517, 10.674, 9.479], [8.877, 6.35, 6.859], [9.506, 10.144, 7.674], [4.002, 2.004, 3.194], [0.327, 7.816, 7.493], [1.484, 8.34, 10.1], [8.609, 3.669, 5.668], [6.127, 5.959, 0.292], [9.852, 6.475, 3.841], [8.848, 7.146, 1.33], [7.537, 5.782, 4.706], [10.581, 1.755, 6.373], [3.578, 1.883, 0.172], [2.712, 10.192, 2.245], [4.402, 4.311, 9.57], [6.952, 1.04, 2.505], [5.752, 7.162, 6.474], [3.948, 7.437, 1.549], [5.65, 9.515, 7.859], [9.768, 9.144, 10.26], [3.348, 0.186, 4.915], [6.937, 5.43, 8.315], [10.844, 9.99, 5.431], [6.817, 3.001, 9.936], [6.497, 7.294, 2.742], [4.714, 7.052, 9.176], [10.396, 10.682, 1.847], [9.864, 3.959, 8.227], [5.812, 3.487, 6.723], [6.514, 0.816, 5.841], [0.291, 4.715, 5.759], [3.066, 5.559, 5.61], [1.476, 10.397, 7.952], [8.059, 1.902, 7.836], [2.601, 2.771, 5.899], [2.771, 4.645, 0.865], [8.084, 9.896, 1.718], [6.018, 8.958, 0.424], [0.162, 4.895, 0.864], [1.051, 1.073, 3.877], [1.157, 2.199, 1.38], [5.779, 3.292, 1.272], [1.974, 5.871, 8.955], [3.759, 9.855, 9.755], [7.557, 8.564, 5.241], [0.337, 8.226, 1.985], [4.535, 4.95, 3.218], [8.709, 1.997, 0.564]]}}, "run_times": ["melt and quench on the learned potential PET-MAD-S 1.6 (with VASP's single points, to correct its pressure), 6 runs (100 to 103 atoms): 2,018 to 3,803 s each on 16 vCPUs (AMD EPYC).", "r²SCAN+rVV10 relaxation in VASP, 6 runs (100 to 103 atoms): 645 to 1,723 s each on 16 vCPUs (AMD EPYC, Intel Xeon).", "r²SCAN response to a field in VASP, 4 runs (100 to 103 atoms): 2,214 to 3,239 s each on 16 vCPUs (AMD EPYC, Intel Xeon).", "r²SCAN+rVV10 force constants in VASP, 4 runs (100 to 103 atoms): 1,206 to 1,674 s each on 16 vCPUs (AMD EPYC, Intel Xeon).", "r²SCAN+rVV10 elastic constants in VASP, 5 runs (100 to 103 atoms): 1,847 to 3,356 s each on 16 vCPUs (AMD EPYC, Intel Xeon).", "HSE06 levels in VASP, 4 runs (100 to 103 atoms): 339 to 414 s each on 16 vCPUs (AMD EPYC, Intel Xeon).", "r²SCAN optical spectrum in VASP, 4 runs (100 to 103 atoms): 1,525 to 2,446 s each on 16 vCPUs (AMD EPYC, Intel Xeon).", "r²SCAN response to a field in VASP (again, by damped steps, as the Born charges had missed their sum rule), 2 runs (100 to 103 atoms): 3,160 to 5,196 s each on 16 vCPUs (AMD EPYC, Intel Xeon).", "r²SCAN+rVV10 elastic constants in VASP, with no result: 3,745 s on 16 vCPUs (AMD EPYC)."]}